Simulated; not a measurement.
{"formula": "Ti5VCo6", "space_group": "Immm", "property": "magnetocrystalline anisotropy and orbital moments", "method": {"name": "r²SCAN with spin–orbit coupling, in the projected form, by second variation, summed by tetrahedra, without the spins' canting", "program": "dft", "known_error": "On 20 ferromagnetic metals in our tests, given their measured structures and orders, it had the measured easy direction for 16 and the anisotropy constant within a factor of two for 10, but another order can reverse its sign. r²SCAN has no unique form for spins that can tilt. On 60 random magnets with small cells, in the DFT code but with smearing, older PAW data and coarser k-meshes, the spin–orbit part in its multicollinear form, which we trust less, differed from the projected form's by a median of 21%, and had the other sign for 6."}, "notes": ["The anisotropy field is 2K/M, the magnetic hardness is √(K/μ₀M²), and the bound on the energy product is for a coercivity as large as that field.", "The anisotropy is for 0 K, and includes the dipolar energy. We haven't tested the orbital moments against measurements.", "An element's sites are numbered as they come in the structure.", "The remaining notes are on the crystal's structure and ground state.", "r²SCAN can give a metal moments that are too large, or that the real one lacks, and can choose the wrong order."], "structure": {"cell": {"a": 4.2, "b": 5.96, "c": 12.58}, "sites": [["Ti", "2a", 0, 0, 0], ["Ti", "4i", 0, 0, 0.3399], ["Ti", "4j", 0.5, 0, 0.1683], ["V", "2d", 0.5, 0, 0.5], ["Co", "4h", 0, 0.2572, 0.5], ["Co", "8l", 0, 0.2471, 0.168]], "relaxed_in": "r²SCAN", "starting_structure": "a calculated one from the Alexandria database"}, "values": {"anisotropy_constant_MJ_per_m3": 0.0089, "anisotropy_energy_meV_per_magnetic_atom": 0.0012, "easy_axis": "a", "hard_axis": "c", "direction_is_clear_of_the_k_point_error": true, "anisotropy_field_T": 0.044, "magnetic_hardness_parameter": 0.21, "bound_on_the_energy_product_kJ_per_m3": 16, "spin_magnetisation_T": 0.51, "orbital_moments_μB": {"spins along a": {"Ti1": -0.01, "Ti2": -0.011, "Ti3": -0.013, "V": -0.006, "Co1": 0.041, "Co2": 0.042}, "spins along b": {"Ti1": -0.012, "Ti2": -0.011, "Ti3": -0.013, "V": -0.007, "Co1": 0.042, "Co2": 0.042}}}, "ground_state": {"method": "r²SCAN", "program": "dft", "energy_above_hull_meV_per_atom": 0, "magnetic_order": "ferromagnetic"}, "notes_on_the_results": {"notes": ["Spin–orbit coupling is added to the collinear state by second variation. In r²SCAN the spin moments within atomic spheres are Ti1 −0.26, Ti2 −0.24, Ti3 −0.35, V 1.34, Co1 1.41, Co2 1.38 μB. The magnetic atoms are taken to be those of V, Co1 and Co2.", "The easiest direction is a. Spins along b cost 0.0012 meV per magnetic atom more, and along c, the hardest, 0.0018. The barrier between the first two is K = 0.0089 MJ/m³, to within about 0.0041 from the k-points and how they are summed.", "In meV per magnetic atom, the energy along b less that along a is made of +0.0010 from spin–orbit coupling in second variation with smearing, −0.0003 from removing the smearing and +0.0006 from the dipolar fields between the atoms (without a sample's shape). Half the change in each element's spin–orbit energy is Ti +0.0000, V −0.0003, Co +0.0012. That splits what two elements cause together equally between them, and would add up to the first part if second order were exact.", "Orbital moments are means over a site's atoms, projected on orthogonalised (Löwdin) atomic orbitals, in second variation, and positive where parallel to the atom's spin.", "The dipolar part is summed over the spin density of the run without spin–orbit coupling. It leaves out each atom's field on itself, taking an atom to be all the points that lie nearest to it. With touching spheres as the atoms, it would be +0.0005 meV per magnetic atom, in place of +0.0006.", "In its projected form, r²SCAN sees the spin density only along the direction that is being tested, so a tilt of the spins away from that direction has no exchange field. Symmetry lets the spins cant when they lie along some of these directions. The projected form leaves out the energy of that canting, which can exceed the whole anisotropy, and reverse its sign.", "The finest k-mesh has 1,944 points. The directions' energies are summed on it by tetrahedra, which have no smearing but converge more slowly with the k-mesh. The density, the spin and orbital moments and the elements' shares have a Gaussian smearing of 0.1 eV. The PAW data and the cutoff, of 561 eV, are the defaults of the DFT code."]}, "run_times": {"this_property": ["r²SCAN single point (12 atoms, 243 k-points, spin-polarised): 1.7 min on 4 vCPUs (Intel Xeon).", "NumPy and SciPy, dipolar sum over the spin density: 16 s on 4 vCPUs (Intel Xeon).", "r²SCAN single point with force-theorem magnetic anisotropy, continued from the converged state (12 atoms, 243 k-points, 1,944-point k-mesh for the non-self-consistent bands, spin-polarised): 26 min on 4 vCPUs (Intel Xeon).", "Together these used 1.9 vCPU-hours."]}}